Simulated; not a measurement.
{"formula": "Cu8Ge3", "space_group": "C2/m", "property": "Bader charges", "method": {"name": "r²SCAN, with Bader's analysis of the density", "program": "our DFT code", "known_error": "In our tests on over 100 crystals, our DFT code's and VASP's mean charges of an element differed by 0.01 e in the median, and by about 0.3 e at most, in perchlorates, where our DFT code's match a calculation with all the electrons."}, "notes": ["A Bader charge is not an oxidation state: in a salt it's usually smaller, and in an alloy it also counts how the atoms share the space.", "Our own script averages the atoms' charges, and gives any maximum of the density on a bond between two like atoms of a non-metal or metalloid to those atoms.", "Electrons between the atoms, as in an electride, count as an atom's unless the density has a maximum there."], "structure": {"cell": {"a": 8.15, "b": 3.669, "c": 9.516, "beta": 103.62}, "sites": [["Cu", "4i", 0.1742, 0, 0.2702], ["Cu", "4i", 0.2762, 0, 0.9112], ["Cu", "4i", 0.365, 0, 0.5466], ["Cu", "4i", 0.4511, 0, 0.1804], ["Ge", "2a", 0, 0, 0], ["Ge", "4i", 0.103, 0, 0.6457]], "relaxed_in": "r²SCAN", "starting_structure": "a calculated one from the Alexandria database"}, "values": {"mean_charges_e": {"Cu": 0.04, "Ge": -0.1}, "mean_basin_volumes_Å3": {"Cu": 11.6, "Ge": 15.1}}, "ground_state": {"method": "r²SCAN", "program": "our DFT code", "energy_above_hull_meV_per_atom": 62, "magnetic_order": "none"}, "run_times": {"this_property": ["Our DFT code, r²SCAN single point with Bader charges (11 atoms, 768 k-points): 22 s on 16 vCPUs (AMD EPYC)."]}}